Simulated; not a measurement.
{"formula": "Zr5In4Ga", "space_group": "P4/mmm", "property": "optical response and colour of a metal", "method": {"name": "r²SCAN", "program": "dft", "known_error": "In our tests on 21 metals, its reflectance near 633 nm missed the measured one by 4 percentage points in the median, but by 19 to 28 in copper, TiN and AuAl₂, and in an earlier test by 38 in VN."}, "notes": ["The spectrum is that of independent particles, without local fields or spin–orbit coupling. The free electrons' damping isn't calculated, but taken as 0.1 eV. The transitions between bands are smeared by 0.1 eV, and their lifetimes, which would smooth peaks and dips, are left out.", "A reflectance is a flat surface's at normal incidence, and the colour is that of its mirror reflection in daylight. They and ε are means over polarisations. The film is free-standing and has that mean ε, and the sunlight is AM1.5G. The sphere is far smaller than the wavelength, and a value for a range is a mean over photon energy.", "The lowest plasmon is taken as the first energy at which ε₁ rises through zero with an ε₂ under 2, or under 5 if that zero is sharp. The strongest peak of energy loss can lie far higher. Over 8 eV ε₁ often grazes zero, so the plasmon can be many eV wide, and another zero could have counted. Its energy hasn't been tested against measurement."], "values": {"unscreened_plasma_energy_of_free_electrons_eV": 4.49, "least_unscreened_plasma_energy_over_polarisations_eV": 2.44, "polarisation_of_plasmon_and_onset": "across c", "lowest_plasmon_eV": 14.5, "interband_onset_eV": null, "reflectance_percent": {"450 nm": 46, "550 nm": 45, "633 nm": 49, "650 nm": 49}, "permittivity_at_633_nm": {"ε1": 2.4, "ε2": 17}, "interband_ε2": {"0.5 eV": 53, "0.75 eV": 18, "1 eV": 16, "1.25 eV": 24, "1.5 eV": 20, "2 eV": 17, "3 eV": 16, "5 eV": 13}, "colour_CIELAB": {"L*": 74, "a*": 3, "b*": 0, "C*": 3}, "sunlight_absorbed_by_an_opaque_piece_percent": 46, "daylight_through_a_10_nm_film_percent": 29, "width_of_hyperbolic_range_eV": 0.0, "absorption_of_a_small_sphere_in_water_um2_per_um3": {"400 to 700 nm": 14, "700 to 1350 nm": 6.4}, "mean_interband_ε2_from_800_to_2500_nm": 22}, "structure": {"cell": {"a": 3.125, "c": 21.821}, "sites": [["Zr", "1a", 0, 0, 0], ["Zr", "2g", 0, 0, 0.2038], ["Zr", "2g", 0, 0, 0.4123], ["In", "2h", 0.5, 0.5, 0.1023], ["In", "2h", 0.5, 0.5, 0.3071], ["Ga", "1d", 0.5, 0.5, 0.5]], "relaxed_in": "r²SCAN", "starting_structure": "a calculated one from the Alexandria database"}, "ground_state": {"method": "r²SCAN", "program": "dft", "energy_above_hull_meV_per_atom": 27, "magnetic_order": "none"}, "notes_on_the_results": {"notes": ["The free electrons' plasma energy is 4.49 eV (5.2 across c and 2.4 along c). The plasmon is given for light polarised across c, where the crystal conducts best. That polarisation's ε₁ first rises through zero at 1.30 eV, but with an ε₂ of 20 that is too damped to count as a plasmon. The lowest zero that is sharp, or has little loss, is the plasmon at 14.50 eV.", "Up to 8 eV, the mean ε₂ of the transitions between bands has a local peak of 24 at 1.3 eV. For light polarised across c, the ε₂ of the transitions between bands is already over 1 at 0.3 eV, the lowest energy that is looked at, so no onset is given. A clear window, in which it stays under 1 just above the plasmon, is looked for only where the plasmon lies under 5 eV.", "The absorption of a small sphere of it in water has no strong, clear peak between 0.5 and 5 eV, but rises to 39 μm² per μm³ by 5 eV. The sphere's plasmon needs ε₁ near −3.5 and a small ε₂.", "From 3.64 eV to 5.19 eV, ε₁ is negative for one polarisation and positive for another, and that is the widest of several such stretches. But to count as hyperbolic it has to be larger in size than ε₂ in both, and no such range is 0.05 eV wide. Within that stretch it comes nearest at 4.93 eV, where ε is −3.1 + 14i across c and 2.3 + 10i along c."]}, "run_times": {"this_property": ["r²SCAN single point with independent-particle optics (10 atoms, 288 k-points, 144-point k-mesh for the optics, 151 bands, k·p interpolation between the k-points): 2.5 min on 4 vCPUs (AMD EPYC)."]}}